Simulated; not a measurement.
{"material": "amorphous SiO₂/largely crystalline HfO₂ with an oxide layer of 50% Gd and 50% La, at 10.9×10¹⁴ cations/cm²", "family": "thinner and thicker dipole layers between amorphous silica and largely crystalline hafnia", "design": {"dopant": "Gd", "codopant": "La", "share": 50, "cations": 12}, "added_cations_1e14_per_cm2": {"Gd": 5.44, "La": 5.44}, "method": "Learned potentials made this structure. NEP89 quenched the two films, and PET-MAD relaxed them, and then, with every mass set to 25 u, melted the middle of the stack at 5000 K, held it at 3200 K for 4.5 ps, cooled it to 1400 K in 9 ps and then to 100 K, and relaxed it. r²SCAN in VASP at 420 eV (PAW, Γ point, dipole correction) then relaxed it for up to 12 steps, towards 0.12 eV/Å. Atoms tagged 0 stayed where the potentials put them, and those tagged 2 moved as one body. A threshold shift is the vacuum step of a blank, which is the same stack with a layer of HfO₂, less this stack's. The learned potential is poor for open 4f shells, so it melted Y in place of Gd, and only the DFT relaxation tells the two apart. There Gd is trivalent, with its 4f electrons held in the core, so their levels are left out of the gap. Our DFT code has no PAW file of Eu, Gd or Yb with 4f in the core, so VASP calculated these cells. The undoped ones are our DFT code's. The blank's layer has as many cations as this one. What HSE06 adds to the blank is taken from a blank with eight. No cell was tested for whether bonds still join the silica to the hafnia.", "check_against_measurements": "At this dose the method failed its check. With La, Al and Y, mean shifts from the blank were 0.37 V off, where predicting no shift gives 0.29, though the three came out in the measured order. From the stack with no layer, which wasn't the check's zero, they were 0.20 V off. The measured values were interpolated or scaled from other doses, and the other elements and quantities are unchecked at this one. Measured with Gd alone, in other stacks: about −0.35 V from a cap of unknown dose, though +0.11 V without the gate's silicon overlayer (Caraveo-Frescas et al., Applied Physics Letters, 2012). Measured with La alone, in other stacks: −55 mV for each 10¹⁴/cm² (Suarez-Segovia et al., IEEE Electron Device Letters), and −0.35 V from a cap of unknown dose (Sato et al., VLSI Symposium 2008).", "limits": "There is no silicon channel, gate metal or fixed charge, and the layer was put at the interface by hand. The potentials have no explicit long-range electrostatics. PET-MAD's energies favour large dipoles more than r²SCAN's do, so it probably exaggerates differences between layers. The slab's free faces can set its gap. The melt's height is fixed by an assumed volume for each oxide, which the added thickness mostly repeats.", "note": "This is one small glass. Its step scatters from glass to glass by 0.6 to 1.2 V, depending on the layer, so only the mean of many is a prediction. A state's shares are of its weight inside VASP's PAW spheres, and another division would give other shares.", "zero_of_the_shifts": "The blank only adds HfO₂ to HfO₂, which should shift nothing, yet its vacuum step lies 0.41 ± 0.05 V from that of the stack with no layer, for an unknown cause. So the zero of these shifts is unsure by about that much, and those from the blank were mostly more negative than the measured ones.", "threshold_shift_of_all_cells_V": {"mean": -0.717, "standard_error": 0.077, "cells": 127, "mean_from_the_stack_with_no_layer": -0.307}, "r2SCAN": {"vacuum_step_hafnia_less_silica_eV": -0.906, "slab_gap_eV": 3.524, "highest_filled_state_shares": {"O": 0.97, "Si": 0.03, "Hf": 0.0, "La": 0.0, "Gd": 0.0}, "lowest_empty_state_shares": {"O": 0.15, "Si": 0.0, "Hf": 0.84, "La": 0.0, "Gd": 0.01}, "threshold_shift_V": -0.142, "largest_force_left_eV_per_angstrom": 0.273, "dopants": {"Gd": {"effective_coordination_number": 5.4, "oxygen_bond_angstrom": 2.283, "share_of_its_oxygens_on_Si": 0.42, "share_of_its_oxygens_on_Hf": 0.52}, "La": {"effective_coordination_number": 5.72, "oxygen_bond_angstrom": 2.447, "share_of_its_oxygens_on_Si": 0.3, "share_of_its_oxygens_on_Hf": 0.63}}, "Si_O_Si_bridges": 41, "oxygens_on_one_Si": 14, "O_O_bonds": 0}, "structure_from_the_learned_potentials": {"cell_angstrom": [10.5, 10.5, 31.0], "elements": "O O Si O O Si O O O O Si Si O Si O O Si Si Si O Si O O O Si Si O O O O Si Si O O O O Si O O O O O Si O Si Si O Si O O O O Si O O O O O O O O Si O Si Si Si O O Si O O O O O Hf O O O O O O Hf Hf Hf Hf O Hf Hf O O O O O O O Hf O Hf O O O O O O Hf O Hf Hf O O Hf O Hf O O O O O Hf Hf Hf O O Hf O O O Hf O O O Hf Hf O O Hf O O O O Hf Hf O O O O La O La O O O O Gd O O O Gd La O O Gd Gd O O La O Gd O La O O La Gd", "tags": "100111001101111001110010100101000110100000010100001100010110011111110101211221212111122111112222212112211222112221221111111122221112212212112222111111111111111111111111111111", "positions_angstrom": [[2.138, 4.795, 15.252], [4.109, 6.675, 7.503], [1.584, 4.051, 8.026], [10.417, 5.418, 11.528], [7.753, 5.951, 10.787], [1.327, 4.551, 11.207], [2.352, 7.379, 5.75], [8.678, 5.124, 7.643], [4.404, 1.598, 10.385], [8.691, 3.202, 9.757], [1.629, 8.667, 6.47], [8.338, 3.437, 14.108], [8.693, 6.452, 13.22], [1.501, 8.986, 9.652], [6.48, 8.556, 12.51], [1.655, 8.47, 8.097], [7.398, 9.168, 8.559], [1.346, 9.305, 14.856], [9.254, 9.417, 10.843], [4.838, 2.679, 12.838], [3.836, 0.393, 6.328], [2.869, 3.189, 7.558], [0.373, 8.846, 18.139], [0.127, 3.354, 7.862], [3.823, 6.403, 12.245], [7.943, 5.652, 6.279], [7.91, 9.407, 5.459], [9.425, 7.867, 11.164], [6.96, 10.434, 7.639], [1.768, 7.911, 10.708], [5.672, 6.67, 7.923], [6.789, 10.482, 6.018], [5.194, 10.15, 5.778], [2.391, 10.456, 9.916], [3.909, 8.056, 12.278], [5.534, 3.272, 6.684], [9.077, 6.375, 11.651], [0.074, 8.82, 5.982], [6.182, 8.06, 8.619], [6.534, 6.389, 6.592], [7.602, 4.289, 5.407], [2.514, 9.981, 6.076], [3.943, 3.288, 6.329], [4.831, 9.568, 10.252], [9.007, 8.393, 6.185], [5.08, 9.098, 11.846], [3.984, 0.674, 7.934], [2.973, 6.073, 6.497], [8.116, 2.613, 7.31], [3.692, 1.853, 5.574], [1.2, 3.039, 11.808], [1.67, 4.415, 9.623], [9.042, 3.619, 8.158], [3.614, 4.779, 5.675], [7.008, 1.477, 5.374], [5.063, 6.092, 11.212], [8.846, 6.849, 5.632], [2.49, 5.492, 11.953], [8.482, 3.396, 12.436], [8.65, 8.45, 7.784], [5.913, 5.393, 8.891], [3.955, 0.283, 9.533], [6.935, 1.558, 11.47], [7.718, 2.989, 11.076], [5.266, 1.619, 11.763], [6.269, 5.377, 10.452], [7.96, 1.926, 14.598], [6.355, 3.822, 10.831], [7.038, 2.917, 6.144], [7.883, 9.657, 10.002], [1.665, 5.462, 7.248], [5.115, 0.137, 12.541], [0.473, 6.092, 25.62], [3.358, 2.049, 16.377], [8.375, 4.357, 21.435], [8.113, 7.833, 23.611], [5.393, 0.838, 23.806], [9.347, 2.63, 21.992], [8.158, 2.581, 25.565], [9.112, 9.509, 21.782], [0.468, 2.592, 25.625], [2.692, 0.941, 21.44], [8.176, 7.627, 21.417], [5.375, 2.609, 19.892], [9.412, 8.245, 16.927], [0.466, 9.595, 25.626], [6.865, 4.332, 25.192], [5.266, 6.457, 20.134], [4.079, 6.223, 21.898], [7.666, 7.28, 16.012], [4.599, 4.534, 19.776], [6.378, 0.716, 19.972], [8.113, 4.33, 23.607], [8.158, 9.578, 25.571], [5.392, 4.338, 23.802], [1.615, 7.843, 25.197], [0.143, 0.84, 23.809], [5.047, 9.682, 19.988], [2.863, 7.849, 23.61], [2.219, 9.873, 16.11], [8.024, 9.368, 17.842], [8.113, 0.83, 23.613], [5.392, 7.841, 23.804], [3.754, 0.975, 19.632], [0.745, 6.055, 18.632], [0.141, 7.842, 23.81], [4.277, 2.588, 24.092], [6.864, 7.833, 25.196], [1.325, 1.338, 18.147], [1.432, 6.302, 20.524], [1.613, 0.842, 25.2], [8.162, 6.077, 25.566], [9.528, 2.587, 24.094], [4.052, 2.464, 21.824], [5.716, 2.586, 25.62], [2.909, 9.594, 25.57], [9.796, 3.889, 14.683], [6.846, 3.024, 21.116], [3.012, 0.524, 17.51], [6.223, 8.625, 16.85], [10.496, 2.595, 19.294], [2.263, 6.637, 17.693], [1.388, 2.331, 20.849], [10.227, 9.548, 19.861], [2.864, 4.341, 23.606], [2.914, 6.093, 25.561], [2.911, 2.596, 25.568], [9.53, 6.087, 24.094], [3.937, 7.976, 19.792], [6.056, 6.968, 18.277], [9.511, 2.585, 17.445], [9.526, 9.59, 24.097], [6.862, 0.833, 25.197], [4.025, 9.791, 21.828], [5.72, 6.086, 25.616], [4.281, 6.089, 24.088], [7.047, 5.886, 20.899], [0.142, 4.337, 23.808], [9.351, 6.065, 22.061], [6.395, 8.404, 20.782], [1.618, 4.34, 25.195], [4.276, 9.59, 24.095], [5.715, 9.586, 25.623], [2.864, 0.847, 23.613], [9.948, 6.284, 17.0], [1.417, 9.817, 20.899], [1.016, 2.976, 16.247], [1.877, 7.773, 14.567], [7.723, 1.19, 17.275], [4.404, 5.894, 13.681], [1.357, 10.404, 13.652], [9.397, 4.262, 19.74], [10.246, 8.972, 15.276], [0.934, 0.854, 11.819], [6.286, 2.874, 18.119], [1.217, 4.104, 18.466], [7.156, 4.455, 14.627], [7.982, 1.017, 21.425], [2.58, 4.396, 21.2], [9.287, 10.431, 12.116], [6.918, 10.106, 15.56], [7.396, 0.054, 13.525], [3.402, 6.675, 15.896], [9.363, 7.694, 19.838], [4.866, 9.848, 17.881], [4.427, 3.63, 14.835], [0.072, 9.888, 9.98], [2.543, 7.92, 21.428], [9.343, 0.859, 19.639], [0.233, 6.058, 14.49], [5.115, 7.954, 15.398], [5.16, 5.228, 16.235], [7.097, 5.112, 17.292], [6.536, 6.719, 14.138]]}, "structure_after_r2SCAN": {"cell_angstrom": [10.5, 10.5, 31.0], "elements": "O O Si O O Si O O O O Si Si O Si O O Si Si Si O Si O O O Si Si O O O O Si Si O O O O Si O O O O O Si O Si Si O Si O O O O Si O O O O O O O O Si O Si Si Si O O Si O O O O O Hf O O O O O O Hf Hf Hf Hf O Hf Hf O O O O O O O Hf O Hf O O O O O O Hf O Hf Hf O O Hf O Hf O O O O O Hf Hf Hf O O Hf O O O Hf O O O Hf Hf O O Hf O O O O Hf Hf O O O O La O La O O O O Gd O O O Gd La O O Gd Gd O O La O Gd O La O O La Gd", "tags": "100111001101111001110010100101000110100000010100001100010110011111110101211221212111122111112222212112211222112221221111111122221112212212112222111111111111111111111111111111", "positions_angstrom": [[2.353, 5.141, 15.19], [4.109, 6.675, 7.503], [1.584, 4.051, 8.026], [10.409, 5.514, 11.312], [7.686, 5.992, 10.799], [1.332, 4.666, 11.143], [2.352, 7.379, 5.75], [8.678, 5.124, 7.643], [4.356, 1.664, 10.418], [8.68, 3.215, 9.722], [1.629, 8.667, 6.47], [8.662, 3.592, 13.956], [8.845, 6.618, 13.094], [1.481, 9.035, 9.621], [6.557, 8.653, 12.34], [1.655, 8.47, 8.097], [7.398, 9.168, 8.559], [1.579, 9.556, 14.534], [9.295, 9.474, 10.69], [4.923, 2.76, 12.898], [3.836, 0.393, 6.328], [2.869, 3.189, 7.558], [0.609, 9.472, 17.555], [0.127, 3.354, 7.862], [3.822, 6.508, 12.201], [7.943, 5.652, 6.279], [7.91, 9.407, 5.459], [9.39, 7.899, 10.868], [6.96, 10.434, 7.639], [1.666, 8.019, 10.756], [5.672, 6.67, 7.923], [6.789, 10.482, 6.018], [5.194, 10.15, 5.778], [2.4, 10.484, 9.863], [3.947, 8.151, 12.177], [5.534, 3.272, 6.684], [9.078, 6.464, 11.512], [0.074, 8.82, 5.982], [6.182, 8.06, 8.619], [6.534, 6.389, 6.592], [7.602, 4.289, 5.407], [2.514, 9.981, 6.076], [3.943, 3.288, 6.329], [4.876, 9.652, 10.194], [9.007, 8.393, 6.185], [5.126, 9.189, 11.786], [3.984, 0.674, 7.934], [2.973, 6.073, 6.497], [8.116, 2.613, 7.31], [3.692, 1.853, 5.574], [1.199, 3.191, 11.779], [1.748, 4.456, 9.592], [9.042, 3.619, 8.158], [3.614, 4.779, 5.675], [7.008, 1.477, 5.374], [4.966, 6.127, 11.097], [8.846, 6.849, 5.632], [2.418, 5.656, 11.964], [8.562, 3.539, 12.294], [8.65, 8.45, 7.784], [5.913, 5.393, 8.891], [3.968, 0.342, 9.532], [6.942, 1.625, 11.458], [7.711, 3.05, 11.034], [5.252, 1.7, 11.79], [6.222, 5.404, 10.45], [8.491, 2.035, 14.418], [6.328, 3.854, 10.827], [7.038, 2.917, 6.144], [7.874, 9.764, 9.957], [1.665, 5.462, 7.248], [5.134, 0.202, 12.505], [0.781, 6.637, 25.048], [3.478, 2.371, 16.202], [8.554, 4.922, 20.929], [8.421, 8.378, 23.039], [5.701, 1.383, 23.234], [9.604, 3.176, 21.319], [8.466, 3.127, 24.994], [9.455, 10.029, 21.231], [0.776, 3.137, 25.053], [2.95, 1.445, 20.939], [8.509, 8.192, 20.867], [5.579, 3.09, 19.3], [9.626, 8.611, 16.531], [0.774, 10.14, 25.054], [7.174, 4.878, 24.621], [5.534, 6.921, 19.658], [4.367, 6.718, 21.388], [7.881, 7.754, 15.637], [4.891, 5.042, 19.221], [6.592, 1.253, 19.314], [8.421, 4.876, 23.036], [8.466, 10.124, 25.0], [5.7, 4.883, 23.231], [1.923, 8.388, 24.625], [0.451, 1.385, 23.237], [5.306, 10.173, 19.532], [3.171, 8.394, 23.038], [2.392, 10.243, 15.756], [8.288, 9.77, 17.456], [8.421, 1.375, 23.041], [5.7, 8.386, 23.233], [3.993, 1.472, 19.158], [0.762, 6.432, 18.435], [0.449, 8.388, 23.238], [4.585, 3.134, 23.52], [7.172, 8.379, 24.624], [1.403, 1.694, 17.937], [1.568, 6.692, 20.264], [1.921, 1.388, 24.628], [8.47, 6.622, 24.994], [9.837, 3.132, 23.522], [4.366, 2.959, 21.269], [6.024, 3.131, 25.048], [3.217, 10.139, 24.998], [10.118, 4.183, 14.366], [7.103, 3.568, 20.441], [3.082, 0.816, 17.24], [6.408, 9.02, 16.512], [10.633, 3.127, 19.064], [2.314, 7.074, 17.559], [1.622, 2.826, 20.522], [10.53, 10.128, 19.263], [3.172, 4.886, 23.035], [3.222, 6.638, 24.989], [3.219, 3.141, 24.997], [9.839, 6.632, 23.522], [4.237, 8.451, 19.332], [6.368, 7.406, 17.89], [9.656, 3.227, 17.211], [9.835, 10.135, 23.526], [7.17, 1.378, 24.625], [4.312, 10.314, 21.34], [6.028, 6.632, 25.045], [4.589, 6.635, 23.516], [7.3, 6.473, 20.459], [0.451, 4.883, 23.237], [9.601, 6.599, 21.52], [6.766, 9.057, 20.28], [1.926, 4.886, 24.623], [4.584, 10.135, 23.524], [6.024, 10.131, 25.052], [3.172, 1.392, 23.042], [10.052, 6.643, 16.736], [1.718, 10.348, 20.321], [1.213, 3.363, 16.034], [2.153, 8.025, 14.367], [7.98, 1.596, 16.959], [4.465, 6.001, 13.592], [1.678, 10.566, 13.272], [9.582, 4.966, 19.226], [10.454, 9.244, 14.835], [0.997, 1.006, 11.571], [6.409, 3.346, 17.481], [1.462, 4.519, 18.319], [7.457, 4.521, 14.579], [8.147, 1.492, 20.872], [2.883, 4.86, 20.63], [9.417, 10.464, 11.966], [6.932, 10.615, 15.369], [7.548, 0.195, 13.343], [3.609, 6.992, 15.814], [9.774, 8.174, 19.304], [4.974, 10.21, 17.487], [4.839, 3.84, 14.938], [0.056, 9.953, 9.752], [2.746, 8.382, 20.895], [9.497, 1.358, 19.142], [0.585, 6.327, 14.028], [5.285, 8.315, 15.108], [5.597, 5.717, 15.915], [7.636, 5.485, 16.994], [6.629, 6.871, 13.991]]}, "run_times": ["melt and quench of 2 cells with the learned potential PET-MAD, 64 runs (174 atoms): 2,532 to 4,941 s each on 4 vCPUs (AMD EPYC, Intel Xeon).", "r²SCAN relaxation in VASP, 127 runs (174 atoms): 2,236 to 8,205 s each on 16 vCPUs (AMD EPYC, Intel Xeon).", "HSE06 single point in VASP, 4 runs (174 atoms): 1,864 to 2,504 s each on 16 vCPUs (AMD EPYC, Intel Xeon)."]}